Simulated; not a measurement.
{"formula": "La8Ir3Pt2", "space_group": "P-1", "property": "orbital make-up of the electronic states", "method": {"name": "r²SCAN, with Löwdin's projections of the states", "program": "our DFT code", "known_error": "In our tests on 61 crystals, our DFT code and VASP agreed within 0.05 eV on a centre and 1 point on a share nine times in ten, but another choice of orbitals often changes a share by 10 to 60% of itself, and typically moves a centre by 0.1 eV, or by 0.3 for an early metal's d and 0.7 for a metal's p."}, "notes": ["Our DFT code projects the states on free atoms' orbitals, made orthogonal by Löwdin's method, and our own script averages over energy, so counts and shares are approximate.", "A shell's centre is the mean energy of the middle 80% of its filled states, over all its element's atoms, and its marks are the means around their 10% and 90% points. Its count includes its share of the bonds, so a formally empty shell has one too.", "Energies are from the Fermi level, and states are counted down to −12 eV, or −17 for La 5d. A shell may have gaps between its marks, so its centre is a mean and needn't be a level. Weight in a distant band can pull a mark far out, and the centre too.", "Densities of states are of both spins, and are converged to about 5%, except beside narrow peaks and in dips. Those at the Fermi level are averaged over about 0.1 eV, so beside a steep edge they take in its tail.", "The rest of the states lies in shells that aren't named, such as most elements' outer s, or in no orbital, as between the atoms. Most metals' empty p shells aren't projected on, so their neighbours' counts and shares take in part of that weight.", "The d shell of La is wide enough to take in part of the neighbours' states, so its weight in the filled states and at the Fermi level can be too high.", "The f shell of La is empty in the free atom, so its count is mixed in from other states, and its weight in the filled states and at the Fermi level depends much on the projection.", "These states are calculated without spin–orbit coupling, which would split Ir 5d and Pt 5d."], "structure": {"cell": {"a": 7.373, "b": 7.676, "c": 8.241, "alpha": 104.26, "beta": 114.46, "gamma": 96.55}, "sites": [["La", "2i", 0.1791, 0.4052, 0.7034], ["La", "2i", 0.2317, 0.9266, 0.799], ["La", "2i", 0.3028, 0.3715, 0.2038], ["La", "2i", 0.3034, 0.8757, 0.2546], ["Ir", "1a", 0, 0, 0], ["Ir", "2i", 0.477, 0.7046, 0.0355], ["Pt", "2i", 0.2899, 0.666, 0.5103]], "relaxed_in": "r²SCAN", "starting_structure": "a calculated one from the Alexandria database"}, "values": {"filled_shells": {"La 5d": {"electrons_per_atom": 2.1, "centre_eV": -2.27, "lower_mark_eV": -4.0, "upper_mark_eV": -0.3}, "La 4f": {"electrons_per_atom": 0.2, "centre_eV": -2.36, "lower_mark_eV": -3.7, "upper_mark_eV": -0.3}, "Ir 5d": {"electrons_per_atom": 8.0, "centre_eV": -2.73, "lower_mark_eV": -3.5, "upper_mark_eV": -2.1}, "Pt 5d": {"electrons_per_atom": 8.9, "centre_eV": -3.63, "lower_mark_eV": -4.1, "upper_mark_eV": -2.9}}, "states_at_the_fermi_level_per_eV_per_atom": 0.76, "mean_states_per_eV_per_atom_in_ranges_from_the_fermi_level": {"−1.5 to 0 eV": 0.56, "−0.3 to 0 eV": 0.72, "0 to 0.3 eV": 0.78, "0 to 1.5 eV": 1.18}, "shares_at_the_fermi_level_percent": {"La 5d": 68, "La 4f": 6, "Ir 5d": 5, "Pt 5d": 2, "the rest": 19}, "states_at_the_fermi_level_per_eV_per_atom_of_its_element": {"La 5d": 0.84, "La 4f": 0.078, "Ir 5d": 0.15, "Pt 5d": 0.098}}, "ground_state": {"method": "r²SCAN", "program": "our DFT code", "energy_above_hull_meV_per_atom": 45, "magnetic_order": "none"}, "notes_on_the_results": {"notes": ["Within 1.5 eV of the Fermi level the density of states, per eV and atom and averaged over about 0.1 eV, is highest (1.49) at the upper end of that range. Within 1.5 eV of the Fermi level it is lowest (0.094) at the lower end of that range."]}, "run_times": {"this_property": ["Our DFT code, r²SCAN single point with density of states (13 atoms, 150 k-points, 900-point k-mesh for the density of states): 2.4 min on 16 vCPUs (AMD EPYC)."]}}